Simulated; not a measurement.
{"formula": "MnPS4", "space_group": "P-1", "property": "Bader charges", "method": {"name": "r²SCAN+rVV10, with Bader's analysis of the density", "program": "our DFT code", "known_error": "In our tests on over 100 crystals, our DFT code's and VASP's mean charges of an element differed by 0.01 e in the median, and by about 0.3 e at most, in perchlorates, where our DFT code's match a calculation with all the electrons."}, "notes": ["Sites are numbered by element in the order of the structure's list, and are given only where an element's atoms differ by 0.05 e or more.", "A Bader charge is not an oxidation state: in a salt it's usually smaller, and in an alloy it also counts how the atoms share the space.", "Our own script averages the atoms' charges, and gives any maximum of the density on a bond between two like atoms of a non-metal or metalloid to those atoms.", "The remaining notes are on the crystal's structure and ground state.", "Without a U, the gap in r²SCAN+rVV10 of a compound with moments on an open d shell can be several times too narrow.", "r²SCAN+rVV10 can choose the wrong magnetic order, or give one to a crystal that really has none."], "caution": "The crystal's structure or ground state is in some doubt; see the notes after the results.", "structure": {"cell": {"a": 6.412, "b": 6.075, "c": 6.863, "alpha": 90.13, "beta": 109.63, "gamma": 91.06}, "sites": [["Mn", "2i", 0.2479, 0.0144, 0.2405], ["P", "2i", 0.208, 0.8374, 0.7992], ["S", "2i", 0.0897, 0.3182, 0.3389], ["S", "2i", 0.1088, 0.1499, 0.8381], ["S", "2i", 0.3721, 0.7208, 0.0877], ["S", "2i", 0.4008, 0.7969, 0.6147]], "relaxed_in": "r²SCAN+rVV10", "starting_structure": "a calculated one from the Open Quantum Materials Database"}, "values": {"mean_charges_e": {"Mn": 1.32, "P": 1.55, "S": -0.72}, "charges_of_unlike_sites_e": {"S1": -0.69, "S2": -0.7, "S3": -0.71, "S4": -0.78}, "mean_basin_volumes_Å3": {"Mn": 10.6, "P": 10.1, "S": 26.3}}, "ground_state": {"method": "r²SCAN+rVV10", "program": "our DFT code", "energy_above_hull_meV_per_atom": 11, "magnetic_order": "antiferromagnetic"}, "notes_on_the_results": {"notes": ["The remaining notes are on the crystal's structure and ground state.", "The crystal's relaxation moved far from the starting structure."]}, "run_times": {"this_property": ["Our DFT code, r²SCAN+rVV10 single point with Bader charges (24 atoms, 80 k-points, spin-polarised): 48 s on 16 vCPUs (AMD EPYC)."]}}